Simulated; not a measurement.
{"formula": "Zr6Ru5Zn", "space_group": "Immm", "property": "Bader charges", "method": {"name": "r²SCAN, with Bader's analysis of the density", "program": "our DFT code", "known_error": "In our tests on over 100 crystals, our DFT code's and VASP's mean charges of an element differed by 0.01 e in the median, and by about 0.3 e at most, in perchlorates, where our DFT code's match a calculation with all the electrons."}, "notes": ["Sites are numbered by element in the order of the structure's list, and are given only where an element's atoms differ by 0.05 e or more.", "A Bader charge is not an oxidation state: in a salt it's usually smaller, and in an alloy it also counts how the atoms share the space.", "Our own script averages the atoms' charges, and gives any maximum of the density on a bond between two like atoms of a non-metal or metalloid to those atoms.", "Electrons between the atoms, as in an electride, count as an atom's unless the density has a maximum there."], "structure": {"cell": {"a": 4.623, "b": 6.543, "c": 13.895}, "sites": [["Zr", "4g", 0, 0.2462, 0], ["Zr", "8l", 0, 0.2512, 0.3319], ["Ru", "2b", 0, 0.5, 0.5], ["Ru", "4i", 0, 0, 0.1671], ["Ru", "4j", 0.5, 0, 0.3341], ["Zn", "2c", 0.5, 0.5, 0]], "relaxed_in": "r²SCAN", "starting_structure": "a calculated one from the Alexandria database"}, "values": {"mean_charges_e": {"Zr": 1.51, "Ru": -1.66, "Zn": -0.73}, "charges_of_unlike_sites_e": {"Ru1": -1.76, "Ru2": -1.55, "Ru3": -1.74}, "mean_basin_volumes_Å3": {"Zr": 13.5, "Ru": 22.4, "Zn": 17.1}}, "ground_state": {"method": "r²SCAN", "program": "our DFT code", "energy_above_hull_meV_per_atom": 36, "magnetic_order": "none"}, "run_times": {"this_property": ["Our DFT code, r²SCAN single point with Bader charges (12 atoms, 432 k-points): 10 s on 16 vCPUs (AMD EPYC)."]}}